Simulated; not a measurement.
{"formula": "FePd4", "space_group": "I4/m", "property": "optical response and colour of a metal", "method": {"name": "r²SCAN", "program": "dft", "known_error": "In our tests on 21 metals, its reflectance near 633 nm missed the measured one by 4 percentage points in the median, but by 19 to 28 in copper, TiN and AuAl₂, and in an earlier test by 38 in VN."}, "notes": ["The spectrum is that of independent particles, without local fields or spin–orbit coupling. The free electrons' damping isn't calculated, but taken as 0.1 eV. The transitions between bands are smeared by 0.1 eV, and their lifetimes, which would smooth peaks and dips, are left out.", "A reflectance is a flat surface's at normal incidence, and the colour is that of its mirror reflection in daylight. They and ε are means over polarisations. The film is free-standing and has that mean ε, and the sunlight is AM1.5G. The sphere is far smaller than the wavelength, and a value for a range is a mean over photon energy.", "These are the figures of the magnetic order that is given, and can change much with that order. The plasma energy and colour can be far off if the moments are false.", "The lowest plasmon is taken as the first energy at which ε₁ rises through zero with an ε₂ under 2, or under 5 if that zero is sharp. The strongest peak of energy loss can lie far higher.", "The remaining notes are on the crystal's structure and ground state.", "r²SCAN puts the magnetic metals Cr, Fe and Co too low in energy beside many of their compounds, so one that has been made can seem unstable, most of all where that element is among its competing phases.", "r²SCAN can give a metal moments that are too large, or that the real one lacks, and can choose the wrong order."], "values": {"unscreened_plasma_energy_of_free_electrons_eV": 4.31, "least_unscreened_plasma_energy_over_polarisations_eV": 3.97, "polarisation_of_plasmon_and_onset": "across c", "lowest_plasmon_eV": 7.83, "interband_onset_eV": null, "reflectance_percent": {"450 nm": 66, "550 nm": 69, "633 nm": 71, "650 nm": 71}, "permittivity_at_633_nm": {"ε1": -16, "ε2": 26}, "interband_ε2": {"0.5 eV": 93, "0.75 eV": 76, "1 eV": 56, "1.25 eV": 56, "1.5 eV": 45, "2 eV": 25, "3 eV": 11, "5 eV": 5.1}, "plasmonic_quality_−ε1/ε2_at_633_nm": 0.63, "colour_CIELAB": {"L*": 87, "a*": 0, "b*": 3, "C*": 3}, "sunlight_absorbed_by_an_opaque_piece_percent": 29, "daylight_through_a_10_nm_film_percent": 18, "width_of_hyperbolic_range_eV": 0.0, "absorption_of_a_small_sphere_in_water_um2_per_um3": {"400 to 700 nm": 14, "700 to 1350 nm": 2.8}, "mean_interband_ε2_from_800_to_2500_nm": 64}, "structure": {"cell": {"a": 6.123, "c": 3.874}, "sites": [["Fe", "2a", 0, 0, 0], ["Pd", "8h", 0.2029, 0.3989, 0]], "relaxed_in": "r²SCAN", "starting_structure": "a calculated one, made by putting other elements into a structure from the Materials Project or the Crystallography Open Database and relaxing it with the learned potential PET-OMat"}, "ground_state": {"method": "r²SCAN", "program": "dft", "energy_above_hull_meV_per_atom": 26, "magnetic_order": "ferromagnetic"}, "notes_on_the_results": {"notes": ["The free electrons' plasma energy is 4.31 eV (4.5 across c and 4.0 along c). The plasmon is given for light polarised across c, where the crystal conducts best. With the transitions between bands, the lowest plasmon lies at 7.83 eV, where that polarisation's ε₁ rises through zero and ε₂, with the free electrons' part, is 1.8. By axis, the lowest plasmons are: 7.83 eV across c and 7.86 eV along c.", "For light polarised across c, the ε₂ of the transitions between bands is already over 1 at 0.3 eV, the lowest energy that is looked at, so no onset is given. A clear window, in which it stays under 1 just above the plasmon, is looked for only where the plasmon lies under 5 eV.", "At 633 nm, depending on the polarisation, it reflects 72% across c and 69% along c, a contrast of 2 points by the unrounded values.", "The absorption of a small sphere of it in water has no strong, clear peak between 0.5 and 5 eV, but rises to 104 μm² per μm³ by 5 eV. The sphere's plasmon needs ε₁ near −3.5 and a small ε₂."]}, "run_times": {"this_property": ["r²SCAN single point with independent-particle optics (5 atoms, 1,280 k-points, 48 empty bands, spin-polarised): 24 min on 4 vCPUs (AMD EPYC)."]}}